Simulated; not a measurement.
{"formula": "ZnInGaSe3S", "space_group": "P1", "property": "infrared spectrum", "method": {"name": "r²SCAN+rVV10, from the harmonic vibrations at Γ and the Born charges, with the response to a field in r²SCAN", "program": "dft", "known_error": "In our tests of r²SCAN on 200 measured infrared and Raman lines of 41 crystals, half of the frequencies were within 1.6% and nine in ten within 7%, soft ones worst, but no intensity was compared with a measurement."}, "notes": ["By symmetry, the optical modes are 18A, seen in both Raman and infrared spectra.", "Only a few kinds of bond are examined in naming a mode's motion, so it may also stretch others.", "The lines are at their harmonic, transverse frequencies. Stability away from Γ wasn't calculated. Intensities are areas, averaged over directions and for a mole of the formula as it's written. A relative one has the largest as 100. Only the main shares of the kinetic energy are given.", "The remaining notes are on the crystal's structure and ground state.", "The gap in r²SCAN+rVV10 is typically 20 to 30% too narrow, by our tests."], "values": {"infrared_active_lines": 18, "strongest_line_cm-1": 330, "its_intensity_km_per_mol": 281, "total_intensity_km_per_mol": 1545, "highest_polar_longitudinal_frequency_cm-1": 352, "lines": [{"frequency_cm-1": 74, "symmetry": "A", "relative_intensity": 4, "raman_active": true, "kinetic_energy": "Se 53%, In 26%"}, {"frequency_cm-1": 80, "symmetry": "A", "relative_intensity": 5, "raman_active": true, "kinetic_energy": "Se 39%, In 27%, Zn 17%"}, {"frequency_cm-1": 82, "symmetry": "A", "relative_intensity": 3, "raman_active": true, "kinetic_energy": "In 35%, Se 30%, Zn 22%"}, {"frequency_cm-1": 96, "symmetry": "A", "relative_intensity": 0, "raman_active": true, "kinetic_energy": "Se 39%, Zn 27%, Ga 17%"}, {"frequency_cm-1": 102, "symmetry": "A", "relative_intensity": 0, "raman_active": true, "kinetic_energy": "Zn 34%, Se 24%, In 18%"}, {"frequency_cm-1": 127, "symmetry": "A", "relative_intensity": 12, "raman_active": true, "kinetic_energy": "Se 63%, Ga 32%"}, {"frequency_cm-1": 159, "symmetry": "A", "relative_intensity": 5, "raman_active": true, "kinetic_energy": "Se 50%, S 28%"}, {"frequency_cm-1": 191, "symmetry": "A", "relative_intensity": 21, "raman_active": true, "kinetic_energy": "Se 55%, Zn 37%"}, {"frequency_cm-1": 195, "symmetry": "A", "relative_intensity": 16, "raman_active": true, "kinetic_energy": "Se 74%, Zn 18%"}, {"frequency_cm-1": 206, "symmetry": "A", "relative_intensity": 16, "raman_active": true, "kinetic_energy": "Se 40%, Zn 36%, In 15%"}, {"frequency_cm-1": 209, "symmetry": "A", "relative_intensity": 55, "raman_active": true, "kinetic_energy": "Se 72%, In 15%"}, {"frequency_cm-1": 212, "symmetry": "A", "relative_intensity": 77, "raman_active": true, "kinetic_energy": "Se 62%, In 29%"}, {"frequency_cm-1": 224, "symmetry": "A", "relative_intensity": 52, "raman_active": true, "kinetic_energy": "Se 66%, In 18%"}, {"frequency_cm-1": 230, "symmetry": "A", "relative_intensity": 39, "raman_active": true, "kinetic_energy": "Ga 46%, Se 45%"}, {"frequency_cm-1": 248, "symmetry": "A", "relative_intensity": 26, "raman_active": true, "kinetic_energy": "S 48%, Ga 19%, Zn 18%"}, {"frequency_cm-1": 253, "symmetry": "A", "relative_intensity": 47, "raman_active": true, "kinetic_energy": "Ga 60%, Se 40%"}, {"frequency_cm-1": 312, "symmetry": "A", "relative_intensity": 72, "raman_active": true, "kinetic_energy": "S 85%"}, {"frequency_cm-1": 330, "symmetry": "A", "relative_intensity": 100, "raman_active": true, "kinetic_energy": "S 79%, Ga 19%", "motion": "stretches Ga–S"}]}, "structure": {"cell": {"a": 5.647, "b": 5.648, "c": 6.715, "alpha": 65.14, "beta": 65.15, "gamma": 89.31}, "sites": [["Zn", "1a", 0, 0, 0], ["In", "1a", 0.5076, 0.4884, 0.004], ["Ga", "1a", 0.7571, 0.2443, 0.5103], ["Se", "1a", 0.1151, 0.0817, 0.2824], ["Se", "1a", 0.3762, 0.8862, 0.725], ["Se", "1a", 0.6166, 0.6255, 0.2828], ["S", "1a", 0.8935, 0.3619, 0.739]], "relaxed_in": "r²SCAN+rVV10", "starting_structure": "a calculated one from the Open Quantum Materials Database"}, "ground_state": {"method": "r²SCAN+rVV10", "program": "dft", "energy_above_hull_meV_per_atom": 12, "magnetic_order": "none"}, "notes_on_the_results": {"notes": ["The Born charges, as means over directions and each element's atoms, are 2.07 for Zn, 2.85 for In, 2.60 for Ga, −1.80 for Se and −2.14 for S. A line's dipole needn't follow from the mean Born charges, since their principal values run from −2.33 to −0.92 for Se and from −2.71 to −1.27 for S."]}, "run_times": {"this_property": ["r²SCAN+rVV10 finite-difference Γ-point phonons with their ground state (7 atoms, 100 k-points): 1.7 min on 16 vCPUs (AMD EPYC).", "r²SCAN DFPT permittivity and Born charges with their ground state (7 atoms, 100 k-points, further k-points of its own for the field's response): 54 s on 16 vCPUs (AMD EPYC).", "Together these used 42 vCPU-minutes."]}}